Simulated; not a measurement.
{"formula": "ZnIn2Se3S", "space_group": "P1", "property": "spin–orbit splittings at the band edges", "method": {"name": "r²SCAN with spin–orbit coupling", "program": "dft", "known_error": "In our tests on 11 semiconductors with no atom heavier than tellurium, r²SCAN's split-off energies were typically 5% under the measured ones (in Carrier and Wei, arXiv:cond-mat/0403409), while its gaps are usually too narrow, and its spin splittings have had only one test against measurement (Sakano et al., arXiv:1205.3005)."}, "notes": ["The bands, and so the gap, were made self-consistent with spin–orbit coupling, with no atom moved.", "The remaining notes are on the crystal's structure and ground state.", "The gap in r²SCAN+rVV10 is typically 20 to 30% too narrow, by our tests."], "values": {"r²SCAN_gap_without_the_coupling_eV": 1.6, "r²SCAN_gap_with_the_coupling_eV": 1.51, "valence_top_at": "Γ", "conduction_bottom_at": "Γ", "valence_split_off_energy_eV": 0.3, "valence_spin_splitting_meV": 0, "valence_spin_splitting_coefficient_α_eV_Å": 0.21, "conduction_spin_splitting_meV": 0, "conduction_spin_splitting_coefficient_α_eV_Å": 0.17}, "structure": {"cell": {"a": 5.64, "b": 5.649, "c": 6.952, "alpha": 66.15, "beta": 66.18, "gamma": 89.61}, "sites": [["Zn", "1a", 0, 0, 0], ["In", "1a", 0.5071, 0.4895, 0.0034], ["In", "1a", 0.756, 0.2444, 0.5091], ["Se", "1a", 0.1366, 0.0735, 0.2685], ["Se", "1a", 0.3513, 0.8616, 0.7384], ["Se", "1a", 0.6067, 0.6475, 0.2692], ["S", "1a", 0.9011, 0.3707, 0.7541]], "relaxed_in": "r²SCAN+rVV10", "starting_structure": "a calculated one from the Open Quantum Materials Database"}, "ground_state": {"method": "r²SCAN+rVV10", "program": "dft", "energy_above_hull_meV_per_atom": 10, "magnetic_order": "none"}, "notes_on_the_results": {"notes": ["Without the coupling, the valence edge at Γ has three levels within 188 meV. With it, the second pair of levels there lies 102 meV lower than the first, and the third 387 meV lower. That fits one threefold level which the crystal field has split, with a split-off energy of 297 meV, though the levels' orbitals weren't examined.", "Without the coupling, the conduction edge isn't a threefold level that lies clear of the other bands, so it gets no split-off energy.", "Spins at the valence edge: the band's two branches lie within 1 meV of each other. Near Γ they part by 2αk, with a linear coefficient α of 0.21 eV Å along [2 −3 −2] and next to nothing across it. The spins keep mostly to one axis, roughly along [2 3 −2]. Their component along it makes up 100% of their squared length, with each direction of k weighted by its splitting squared. But the spin–orbit field that splits the branches keeps less to one axis than the spins do, since they follow it more fully along some axes than along others. The field's share, which is the largest α² over the sum of α² along α's three principal axes, is 97%, and counts as the overall share. Rashba's pattern makes up 49% of the spins' squared length, with the same weights.", "Spins at the conduction edge: the band's two branches lie within 1 meV of each other. Near Γ they part by 2αk, with a linear coefficient α of 0.17 eV Å roughly along [0 1 3], 0.13 roughly along [1 −3 1], and next to nothing at right angles to both. The spins circle round the point at right angles to k, in Rashba's pattern. Their component along any one axis makes up at most 62% of their squared length, with each direction of k weighted by its splitting squared. Rashba's pattern makes up 87% of the spins' squared length, with the same weights."]}, "run_times": {"this_property": ["r²SCAN single point, 2 runs (7 atoms): 13 s (4×4×4 k-mesh) and 38 s (240 k-points) on 4 vCPUs (AMD EPYC).", "r²SCAN single point with band energies (7 atoms, 4×4×4 k-mesh, bands at 202 k-points): 14 s on 16 vCPUs (AMD EPYC).", "r²SCAN single point with band energies (7 atoms, 4×4×4 k-mesh, bands at 7 k-points): 14 s on 4 vCPUs (AMD EPYC).", "r²SCAN+SOC single point with band energies (7 atoms, 4×4×4 k-mesh, with a search for the band edges over many further k-points): 37 s on 16 vCPUs (AMD EPYC).", "Together these used 18 vCPU-minutes."]}}